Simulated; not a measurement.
{"formula": "MnH2F6", "space_group": "C2/c", "property": "orbital make-up of the electronic states", "method": {"name": "r²SCAN+U+rVV10 (U = 1.7 eV on Mn), with Löwdin's projections of the states", "program": "our DFT code", "known_error": "In our tests on eleven compounds of Cr to Ni, VASP's U, which acts on other orbitals than our DFT code's, gave the d states 1 to 9 points more of the valence edge, in one made the lowest empty state another band's, and moved the d states' centre up by up to 0.4 eV and the anion's p down by up to 0.6 in the five where those were compared, while another choice of orbitals often changes a share by 10 to 60% of itself."}, "notes": ["Our DFT code projects the states on free atoms' orbitals, made orthogonal by Löwdin's method, and our own script averages over energy, so counts and shares are approximate.", "A shell's centre is the mean energy of the middle 80% of its filled states, over all its element's atoms, and its marks are the means around their 10% and 90% points. Its count includes its share of the bonds, so a formally empty shell has one too.", "What a shell has below the lowest energy that is counted, as in the 2s bands of N, O and F, is left out, so its count can be short.", "Energies are from the valence-band top, and states are counted down to −12 eV. A shell may have gaps between its marks, so its centre is a mean and needn't be a level. Weight in a distant band can pull a mark far out, and the centre too.", "The U lowers the filled states of the shell that it acts on and raises the empty ones, so these figures depend on its size.", "The shares of the highest filled and the lowest empty state are means over any states that are degenerate with them. Those within 0.3 eV can differ, since a flatter band nearby can outweigh that state.", "The rest of the states lies in shells that aren't named, such as most elements' outer s, or in no orbital, as between the atoms. Most metals' empty p shells aren't projected on, so their neighbours' counts and shares take in part of that weight.", "The remaining notes are on the crystal's structure and ground state.", "In our tests on five chlorides and bromides, the gap in r²SCAN with a U was up to 1.5 eV too narrow. We have tested no fluoride, whose gap may be several eV too narrow.", "r²SCAN+U+rVV10 can choose the wrong magnetic order, or give one to a crystal that really has none."], "caution": "The crystal's structure or ground state is in some doubt; see the notes after the results.", "structure": {"cell": {"a": 9.71, "b": 8.416, "c": 4.724, "beta": 97.43}, "sites": [["Mn", "4e", 0, 0.1018, 0.25], ["H", "8f", 0.1333, 0.48, 0.8166], ["F", "8f", 0.1027, 0.0713, 0.6017], ["F", "8f", 0.1107, 0.2369, 0.1326], ["F", "8f", 0.1358, 0.4339, 0.6337]], "relaxed_in": "r²SCAN+U+rVV10 (U = 1.7 eV on Mn)", "starting_structure": "a calculated one from the Alexandria database"}, "values": {"filled_shells": {"Mn 3d": {"electrons_per_atom": 4.6, "centre_eV": -3.63, "lower_mark_eV": -5.6, "upper_mark_eV": -0.4}, "H 1s": {"electrons_per_atom": 0.3, "centre_eV": -5.11, "lower_mark_eV": -5.9, "upper_mark_eV": -3.4}, "F 2p": {"electrons_per_atom": 5.5, "centre_eV": -2.28, "lower_mark_eV": -5.0, "upper_mark_eV": -0.5}}, "shares_within_0.3_eV_of_the_valence_band_top_percent": {"F 2p": 74, "Mn 3d": 25, "the rest": 1}, "shares_within_0.3_eV_of_the_conduction_band_bottom_percent": {"Mn 3d": 62, "F 2p": 33, "the rest": 4}, "shares_of_the_highest_filled_state_percent": {"F 2p": 74, "Mn 3d": 25, "the rest": 1}, "shares_of_the_lowest_empty_state_percent": {"Mn 3d": 63, "F 2p": 32, "the rest": 5}, "other_spins_edge_below_the_valence_band_top_eV": 0.33, "other_spins_edge_above_the_conduction_band_bottom_eV": 1.07, "top_and_bottom_have_opposite_spins": false}, "ground_state": {"method": "r²SCAN+U+rVV10", "program": "our DFT code", "energy_above_hull_meV_per_atom": 33, "magnetic_order": "ferromagnetic", "kind_of_order_is_decided_in_this_method": false}, "notes_on_the_results": {"notes": ["The remaining notes are on the crystal's structure and ground state.", "The magnetic order is undecided, since the lowest states are too close to rank with confidence."]}, "run_times": {"this_property": ["Our DFT code, r²SCAN+U+rVV10 single point with density of states (18 atoms, 96 k-points, 972-point k-mesh for the density of states, spin-polarised): 72 s on 16 vCPUs (Intel Xeon)."]}}